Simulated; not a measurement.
{"formula": "Ni3(PO4)2", "space_group": "P2_1/c", "property": "orbital make-up of the electronic states", "method": {"name": "r²SCAN+U (U = 2.4 eV on Ni), with Löwdin's projections of the states", "program": "our DFT code", "known_error": "In our tests on eleven compounds of Cr to Ni, VASP's U, which acts on other orbitals than our DFT code's, gave the d states 1 to 9 points more of the valence edge, in one made the lowest empty state another band's, and moved the d states' centre up by up to 0.4 eV and the anion's p down by up to 0.6 in the five where those were compared, while another choice of orbitals often changes a share by 10 to 60% of itself."}, "notes": ["Our DFT code projects the states on free atoms' orbitals, made orthogonal by Löwdin's method, and our own script averages over energy, so counts and shares are approximate.", "A shell's centre is the mean energy of the middle 80% of its filled states, over all its element's atoms, and its marks are the means around their 10% and 90% points. Its count includes its share of the bonds, so a formally empty shell has one too.", "What a shell has below the lowest energy that is counted, as in the 2s bands of N, O and F, is left out, so its count can be short.", "Energies are from the valence-band top, and states are counted down to −12 eV. A shell may have gaps between its marks, so its centre is a mean and needn't be a level. Weight in a distant band can pull a mark far out, and the centre too.", "The U lowers the filled states of the shell that it acts on and raises the empty ones, so these figures depend on its size.", "The shares of the highest filled and the lowest empty state are means over any states that are degenerate with them. Those within 0.3 eV can differ, since a flatter band nearby can outweigh that state.", "The rest of the states lies in shells that aren't named, such as most elements' outer s, or in no orbital, as between the atoms. Most metals' empty p shells aren't projected on, so their neighbours' counts and shares take in part of that weight.", "The remaining notes are on the crystal's structure and ground state.", "In our tests on oxides of divalent Mn or Ni, the gap in r²SCAN with a U was mostly too narrow, by up to 1.8 eV.", "r²SCAN+U can choose the wrong magnetic order, or give one to a crystal that really has none."], "caution": "The crystal's structure or ground state is in some doubt; see the notes after the results.", "structure": {"cell": {"a": 5.833, "b": 4.705, "c": 10.119, "beta": 91.08}, "sites": [["Ni", "2a", 0, 0, 0], ["Ni", "4e", 0.2576, 0.0134, 0.7261], ["P", "4e", 0.249, 0.578, 0.9052], ["O", "4e", 0.0341, 0.7345, 0.838], ["O", "4e", 0.2325, 0.2452, 0.3986], ["O", "4e", 0.2437, 0.6921, 0.0478], ["O", "4e", 0.4488, 0.7003, 0.827]], "relaxed_in": "r²SCAN+U (U = 2.4 eV on Ni)", "starting_structure": "a measured one from the Crystallography Open Database"}, "values": {"filled_shells": {"Ni 3d": {"electrons_per_atom": 8.2, "centre_eV": -2.52, "lower_mark_eV": -5.2, "upper_mark_eV": -0.9}, "P 3p": {"electrons_per_atom": 1.0, "centre_eV": -5.7, "lower_mark_eV": -6.9, "upper_mark_eV": -2.5}, "O 2p": {"electrons_per_atom": 5.1, "centre_eV": -3.54, "lower_mark_eV": -6.9, "upper_mark_eV": -0.8}}, "shares_within_0.3_eV_of_the_valence_band_top_percent": {"O 2p": 69, "Ni 3d": 29, "the rest": 2}, "shares_within_0.3_eV_of_the_conduction_band_bottom_percent": {"Ni 3d": 87, "O 2p": 8, "P 3p": 2, "the rest": 4}, "shares_of_the_highest_filled_state_percent": {"O 2p": 68, "Ni 3d": 30, "the rest": 2}, "shares_of_the_lowest_empty_state_percent": {"Ni 3d": 88, "O 2p": 4, "P 3p": 3, "the rest": 6}, "other_spins_edge_below_the_valence_band_top_eV": 0.25, "other_spins_edge_above_the_conduction_band_bottom_eV": 0.09, "top_and_bottom_have_opposite_spins": true}, "ground_state": {"method": "r²SCAN+U", "program": "our DFT code", "energy_above_hull_meV_per_atom": 0, "magnetic_order": "ferrimagnetic", "kind_of_order_is_decided_in_this_method": false}, "notes_on_the_results": {"notes": ["The remaining notes are on the crystal's structure and ground state.", "The magnetic order is undecided, since the lowest states are too close to rank with confidence.", "The gap depends on the order: in r²SCAN+U and on the same k-points, another state, with opposed spins and no net moment, has a gap that is 0.06 eV wider."]}, "run_times": {"this_property": ["Our DFT code, r²SCAN+U single point with density of states (26 atoms, 90 k-points, 720-point k-mesh for the density of states, spin-polarised): 4.2 min on 16 vCPUs (Intel Xeon)."]}}